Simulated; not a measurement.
{"formula": "Ba2Pd3Ga4Sn", "space_group": "P-4m2", "property": "Bader charges", "method": {"name": "r²SCAN, with Bader's analysis of the density", "program": "our DFT code", "known_error": "In our tests on over 100 crystals, our DFT code's and VASP's mean charges of an element differed by 0.01 e in the median, and by about 0.3 e at most, in perchlorates, where our DFT code's match a calculation with all the electrons."}, "notes": ["Sites are numbered by element in the order of the structure's list, and are given only where an element's atoms differ by 0.05 e or more.", "A Bader charge is not an oxidation state: in a salt it's usually smaller, and in an alloy it also counts how the atoms share the space.", "Our own script averages the atoms' charges, and gives any maximum of the density on a bond between two like atoms of a non-metal or metalloid to those atoms.", "Electrons between the atoms, as in an electride, count as an atom's unless the density has a maximum there.", "The values leave out spin–orbit coupling."], "structure": {"cell": {"a": 4.507, "c": 10.958}, "sites": [["Ba", "2g", 0, 0.5, 0.2574], ["Pd", "1a", 0, 0, 0], ["Pd", "2g", 0, 0.5, 0.6161], ["Ga", "1c", 0.5, 0.5, 0.5], ["Ga", "1d", 0, 0, 0.5], ["Ga", "2g", 0, 0.5, 0.8563], ["Sn", "1b", 0.5, 0.5, 0]], "relaxed_in": "r²SCAN", "starting_structure": "a calculated one from the Alexandria database"}, "values": {"mean_charges_e": {"Ba": 1.24, "Pd": -0.86, "Ga": 0.07, "Sn": -0.19}, "charges_of_unlike_sites_e": {"Pd1": -0.71, "Pd2": -0.94, "Ga1": 0.22, "Ga2": 0.21, "Ga3": -0.07}, "mean_basin_volumes_Å3": {"Ba": 25.4, "Pd": 23.9, "Ga": 18.6, "Sn": 25.6}}, "ground_state": {"method": "r²SCAN", "program": "our DFT code", "energy_above_hull_meV_per_atom": 74, "magnetic_order": "none"}, "run_times": {"this_property": ["Our DFT code, r²SCAN single point with Bader charges (10 atoms, 384 k-points): 38 s on 4 vCPUs (AMD EPYC)."]}}